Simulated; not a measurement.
{"formula": "Eu2GdUO6", "space_group": "Fm-3m", "property": "effective masses", "method": {"name": "r²SCAN+U without spin–orbit coupling or phonons, as the bare bands' conductivity masses, averaged over each edge's carriers at 300 K", "program": "The DFT code and BoltzTraP2 26.3.1"}, "notes": ["The distance to the next band is the least at one k-point, among the states within 0.1 eV of the edge.", "A density-of-states mass is that of one band with both spins which would hold as many carriers.", "The moments are held in their order, which a real crystal may have lost at 300 K. Another order, even of nearly the same energy, can halve or double a heavy mass.", "Values are capped at 50 mₑ. A heavier mass is only rough, and the interpolation's noise can make it far too light.", "These masses can depend strongly on the U, and with the same U two codes differed by a quarter in one of our tests. Real carriers in such a crystal may hop as small polarons, which are left out.", "In reality an actinide's 5f bands are much changed by spin–orbit coupling and by correlation, which are left out, so the figures for any edge that is made of them are only a rough guide.", "The remaining notes are on the crystal's structure and ground state.", "r²SCAN can make the volume of a compound of divalent Eu 5% too small.", "The ground state's moments on uranium are the spins alone, without the orbital moments that spin–orbit coupling brings. The real moments on uranium, and their order, may be quite different, or they may vanish.", "r²SCAN puts europium's filled 4f states too high, so the real gap may be much wider than r²SCAN's.", "With spin–orbit coupling a gap in r²SCAN+U is usually too narrow, so it needn't be nearer the real one than the gap without.", "r²SCAN+U can choose the wrong magnetic order, or give one to a crystal that really has none."], "caution": "Some of these results are doubtful; see the notes after them.", "values": {"electron_mass_mₑ": 0.44, "electron_density_of_states_mass_mₑ": 0.27, "effective_density_of_conduction_states_at_300_K_per_cm3": 3.5e+18, "conduction_bottom_at": "Γ", "distance_to_the_next_conduction_band_of_its_spin_eV": 0.53, "distance_to_the_conduction_bottom_of_the_other_spin_eV": 0.67, "hole_mass_mₑ": "over 50", "hole_density_of_states_mass_mₑ": "over 50", "valence_top_at": "L", "distance_to_the_next_valence_band_of_its_spin_eV": 0.0, "distance_to_the_valence_top_of_the_other_spin_eV": 2.47}, "structure": {"cell": {"a": 8.705}, "sites": [["Eu", "8c", 0.25, 0.25, 0.25], ["Gd", "4a", 0, 0, 0], ["U", "4b", 0.5, 0.5, 0.5], ["O", "24e", 0.2558, 0, 0]], "relaxed_in": "r²SCAN+U (U = 1 eV on uranium)", "starting_structure": "a guess, made by putting other elements into another crystal's structure, and relaxing or resizing it with learned potentials"}, "ground_state": {"method": "r²SCAN+U", "program": "dft", "energy_above_hull_meV_per_atom": 231, "magnetic_order": "ferromagnetic"}, "notes_on_the_results": {"notes": ["The valence band comes within 0.02 eV of its top at Γ too.", "Holes, whose edge lies at L: 81 mₑ in all directions. Their band comes within 0.02 eV of that edge at Γ, where the gap counts as direct. Their density-of-states mass, that of one band with both spins which would hold as many carriers as all their valleys do, is 59 mₑ. At the edge's own wavevector, the next band of its spin lies 0.01 eV lower. Among the states within 0.1 eV of the edge, that vertical distance falls to zero. The other spin's edge lies about 2.47 eV lower.", "The gap of these bands, 1.13 eV, is well under HSE06's, 3.00, so their edges may be other states than the real ones, or have other shapes.", "The interpolation failed our checks on a uniform k-mesh of 343 points, so these masses are from one of 1,024, with any finer points near the band edges.", "r²SCAN+U puts europium's filled 4f states too high, so the holes here may be theirs where a real crystal's aren't."], "on_the_method": {"known_error": "We have no test on magnets or on bands as narrow as its holes', whose masses depend strongly on the functional and the U, and whose real carriers often hop as small polarons."}}, "run_times": {"this_property": ["r²SCAN+U single point with band energies, 7 runs (10 atoms, 432 k-points, spin-polarised): from 63 s (bands at 1 k-point) to 3.0 min (bands at 24 k-points) on 4 vCPUs (Intel Xeon), summing to 16 min.", "r²SCAN+U single point with band energies, 7 runs (10 atoms, 432 k-points, spin-polarised): from 12 s (bands at 45 k-points) to 88 s (bands at 320 k-points) on 16 vCPUs, summing to 4.8 min.", "BoltzTraP2, band interpolation and Boltzmann transport, 2 runs (10 atoms, 15 bands): 14 s (61 irreducible k-points) and 48 s (149 irreducible k-points) on 4 vCPUs (Intel Xeon).", "Together these used 2.4 vCPU-hours."]}}